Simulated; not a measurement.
{"formula": "InP4N7", "space_group": "Pmn2_1", "property": "infrared spectrum", "method": {"name": "r²SCAN, from the harmonic vibrations at Γ and the Born charges", "program": "dft", "known_error": "In our tests of r²SCAN on 200 measured infrared and Raman lines of 41 crystals, half of the frequencies were within 1.6% and nine in ten within 7%, soft ones worst, but no intensity was compared with a measurement."}, "notes": ["By symmetry, the optical modes are 17A2, seen in Raman spectra alone; and 18A1 + 16B1 + 18B2, seen in both Raman and infrared spectra.", "Only a few kinds of bond are examined in naming a mode's motion, so it may also stretch others.", "The lines are at their harmonic, transverse frequencies. Stability away from Γ wasn't calculated. Intensities are areas, averaged over directions and for a mole of the formula as it's written. A relative one has the largest as 100, and is null where symmetry forbids the line. Brackets give the direction of the field that is absorbed. Only the main shares of the kinetic energy are given.", "The remaining notes are on the crystal's structure and ground state.", "The gap in r²SCAN is typically 20 to 30% too narrow, by our tests."], "structure": {"cell": {"a": 12.233, "b": 4.982, "c": 4.672}, "sites": [["In", "2a", 0, 0.1729, 0], ["P", "4b", 0.119, 0.673, 0.4816], ["P", "4b", 0.2477, 0.8212, 0.9547], ["N", "2a", 0, 0.7485, 0.3692], ["N", "4b", 0.1345, 0.7532, 0.8101], ["N", "4b", 0.1511, 0.3699, 0.4084], ["N", "4b", 0.2133, 0.8794, 0.3066]], "relaxed_in": "r²SCAN", "starting_structure": "a calculated one from the Alexandria database"}, "values": {"infrared_active_lines": 52, "strongest_line_cm-1": 1156, "its_intensity_km_per_mol": 3613, "total_intensity_km_per_mol": 18540, "highest_polar_longitudinal_frequency_cm-1": 1358, "lines": [{"frequency_cm-1": 43, "symmetry": "A1 (∥ c)", "relative_intensity": 0, "raman_active": true, "kinetic_energy": "In 95%"}, {"frequency_cm-1": 48, "symmetry": "B2 (∥ b)", "relative_intensity": 2, "raman_active": true, "kinetic_energy": "In 83%"}, {"frequency_cm-1": 69, "symmetry": "B2 (∥ b)", "relative_intensity": 1, "raman_active": true, "kinetic_energy": "In 82%"}, {"frequency_cm-1": 77, "symmetry": "A1 (∥ c)", "relative_intensity": 2, "raman_active": true, "kinetic_energy": "In 70%, P 16%"}, {"frequency_cm-1": 92, "symmetry": "A2", "relative_intensity": null, "raman_active": true, "kinetic_energy": "In 97%"}, {"frequency_cm-1": 97, "symmetry": "B1 (∥ a)", "relative_intensity": 2, "raman_active": true, "kinetic_energy": "In 63%, P 20%, N 17%"}, {"frequency_cm-1": 123, "symmetry": "B1 (∥ a)", "relative_intensity": 0, "raman_active": true, "kinetic_energy": "P 54%, N 43%"}, {"frequency_cm-1": 125, "symmetry": "A2", "relative_intensity": null, "raman_active": true, "kinetic_energy": "P 56%, N 42%"}, {"frequency_cm-1": 173, "symmetry": "A1 (∥ c)", "relative_intensity": 0, "raman_active": true, "kinetic_energy": "N 80%, P 19%"}, {"frequency_cm-1": 198, "symmetry": "A2", "relative_intensity": null, "raman_active": true, "kinetic_energy": "N 75%, P 25%"}, {"frequency_cm-1": 199, "symmetry": "B2 (∥ b)", "relative_intensity": 0, "raman_active": true, "kinetic_energy": "N 73%, P 26%"}, {"frequency_cm-1": 222, "symmetry": "B1 (∥ a)", "relative_intensity": 1, "raman_active": true, "kinetic_energy": "N 93%"}, {"frequency_cm-1": 222, "symmetry": "B2 (∥ b)", "relative_intensity": 0, "raman_active": true, "kinetic_energy": "N 70%, P 30%"}, {"frequency_cm-1": 249, "symmetry": "A1 (∥ c)", "relative_intensity": 0, "raman_active": true, "kinetic_energy": "N 53%, P 47%"}, {"frequency_cm-1": 256, "symmetry": "B2 (∥ b)", "relative_intensity": 0, "raman_active": true, "kinetic_energy": "N 56%, P 44%"}, {"frequency_cm-1": 284, "symmetry": "A2", "relative_intensity": null, "raman_active": true, "kinetic_energy": "N 71%, P 29%"}, {"frequency_cm-1": 298, "symmetry": "A1 (∥ c)", "relative_intensity": 1, "raman_active": true, "kinetic_energy": "N 77%, P 23%"}, {"frequency_cm-1": 322, "symmetry": "B1 (∥ a)", "relative_intensity": 0, "raman_active": true, "kinetic_energy": "P 56%, N 44%"}, {"frequency_cm-1": 343, "symmetry": "A2", "relative_intensity": null, "raman_active": true, "kinetic_energy": "P 51%, N 49%"}, {"frequency_cm-1": 372, "symmetry": "A2", "relative_intensity": null, "raman_active": true, "kinetic_energy": "P 76%, N 24%"}, {"frequency_cm-1": 390, "symmetry": "B2 (∥ b)", "relative_intensity": 0, "raman_active": true, "kinetic_energy": "N 89%"}, {"frequency_cm-1": 395, "symmetry": "A1 (∥ c)", "relative_intensity": 2, "raman_active": true, "kinetic_energy": "N 80%, P 20%"}, {"frequency_cm-1": 413, "symmetry": "A2", "relative_intensity": null, "raman_active": true, "kinetic_energy": "N 75%, P 25%"}, {"frequency_cm-1": 417, "symmetry": "A1 (∥ c)", "relative_intensity": 0, "raman_active": true, "kinetic_energy": "N 82%, P 18%"}, {"frequency_cm-1": 433, "symmetry": "B1 (∥ a)", "relative_intensity": 5, "raman_active": true, "kinetic_energy": "N 74%, P 26%"}, {"frequency_cm-1": 439, "symmetry": "B2 (∥ b)", "relative_intensity": 0, "raman_active": true, "kinetic_energy": "N 79%, P 21%"}, {"frequency_cm-1": 448, "symmetry": "A1 (∥ c)", "relative_intensity": 6, "raman_active": true, "kinetic_energy": "N 63%, P 37%"}, {"frequency_cm-1": 449, "symmetry": "B1 (∥ a)", "relative_intensity": 5, "raman_active": true, "kinetic_energy": "N 56%, P 44%"}, {"frequency_cm-1": 463, "symmetry": "A2", "relative_intensity": null, "raman_active": true, "kinetic_energy": "N 61%, P 39%"}, {"frequency_cm-1": 468, "symmetry": "B2 (∥ b)", "relative_intensity": 33, "raman_active": true, "kinetic_energy": "N 71%, P 29%"}, {"frequency_cm-1": 473, "symmetry": "A2", "relative_intensity": null, "raman_active": true, "kinetic_energy": "P 67%, N 33%"}, {"frequency_cm-1": 476, "symmetry": "A1 (∥ c)", "relative_intensity": 13, "raman_active": true, "kinetic_energy": "N 52%, P 48%"}, {"frequency_cm-1": 485, "symmetry": "B2 (∥ b)", "relative_intensity": 1, "raman_active": true, "kinetic_energy": "N 93%"}, {"frequency_cm-1": 493, "symmetry": "B1 (∥ a)", "relative_intensity": 11, "raman_active": true, "kinetic_energy": "N 53%, P 47%"}, {"frequency_cm-1": 504, "symmetry": "A1 (∥ c)", "relative_intensity": 7, "raman_active": true, "kinetic_energy": "P 51%, N 49%"}, {"frequency_cm-1": 508, "symmetry": "B1 (∥ a)", "relative_intensity": 3, "raman_active": true, "kinetic_energy": "N 76%, P 24%"}, {"frequency_cm-1": 538, "symmetry": "B2 (∥ b)", "relative_intensity": 3, "raman_active": true, "kinetic_energy": "N 57%, P 43%"}, {"frequency_cm-1": 555, "symmetry": "A1 (∥ c)", "relative_intensity": 0, "raman_active": true, "kinetic_energy": "N 71%, P 29%"}, {"frequency_cm-1": 590, "symmetry": "A2", "relative_intensity": null, "raman_active": true, "kinetic_energy": "N 74%, P 26%"}, {"frequency_cm-1": 634, "symmetry": "B1 (∥ a)", "relative_intensity": 1, "raman_active": true, "kinetic_energy": "P 81%, N 19%"}, {"frequency_cm-1": 643, "symmetry": "B2 (∥ b)", "relative_intensity": 10, "raman_active": true, "kinetic_energy": "P 81%, N 19%"}, {"frequency_cm-1": 711, "symmetry": "A1 (∥ c)", "relative_intensity": 0, "raman_active": true, "kinetic_energy": "P 56%, N 44%"}, {"frequency_cm-1": 721, "symmetry": "A2", "relative_intensity": null, "raman_active": true, "kinetic_energy": "P 65%, N 35%", "motion": "stretches P–N"}, {"frequency_cm-1": 731, "symmetry": "B1 (∥ a)", "relative_intensity": 13, "raman_active": true, "kinetic_energy": "P 67%, N 33%"}, {"frequency_cm-1": 743, "symmetry": "B2 (∥ b)", "relative_intensity": 0, "raman_active": true, "kinetic_energy": "N 52%, P 48%"}, {"frequency_cm-1": 763, "symmetry": "B2 (∥ b)", "relative_intensity": 14, "raman_active": true, "kinetic_energy": "P 63%, N 37%"}, {"frequency_cm-1": 770, "symmetry": "A1 (∥ c)", "relative_intensity": 48, "raman_active": true, "kinetic_energy": "N 68%, P 32%", "motion": "stretches P–N"}, {"frequency_cm-1": 792, "symmetry": "B1 (∥ a)", "relative_intensity": 6, "raman_active": true, "kinetic_energy": "P 52%, N 48%", "motion": "stretches P–N"}, {"frequency_cm-1": 794, "symmetry": "A2", "relative_intensity": null, "raman_active": true, "kinetic_energy": "N 83%, P 17%", "motion": "stretches P–N"}, {"frequency_cm-1": 826, "symmetry": "A1 (∥ c)", "relative_intensity": 7, "raman_active": true, "kinetic_energy": "P 58%, N 42%", "motion": "stretches P–N"}, {"frequency_cm-1": 846, "symmetry": "B2 (∥ b)", "relative_intensity": 3, "raman_active": true, "kinetic_energy": "P 62%, N 38%", "motion": "stretches P–N"}, {"frequency_cm-1": 858, "symmetry": "A2", "relative_intensity": null, "raman_active": true, "kinetic_energy": "P 66%, N 34%", "motion": "stretches P–N"}, {"frequency_cm-1": 858, "symmetry": "A1 (∥ c)", "relative_intensity": 11, "raman_active": true, "kinetic_energy": "P 64%, N 36%", "motion": "stretches P–N"}, {"frequency_cm-1": 865, "symmetry": "B1 (∥ a)", "relative_intensity": 0, "raman_active": true, "kinetic_energy": "N 86%", "motion": "stretches P–N"}, {"frequency_cm-1": 868, "symmetry": "B2 (∥ b)", "relative_intensity": 25, "raman_active": true, "kinetic_energy": "N 85%, P 15%", "motion": "stretches P–N"}, {"frequency_cm-1": 882, "symmetry": "B1 (∥ a)", "relative_intensity": 30, "raman_active": true, "kinetic_energy": "N 79%, P 21%", "motion": "stretches P–N"}, {"frequency_cm-1": 885, "symmetry": "A2", "relative_intensity": null, "raman_active": true, "kinetic_energy": "N 89%", "motion": "stretches P–N"}, {"frequency_cm-1": 886, "symmetry": "A1 (∥ c)", "relative_intensity": 14, "raman_active": true, "kinetic_energy": "N 89%", "motion": "stretches P–N"}, {"frequency_cm-1": 918, "symmetry": "B2 (∥ b)", "relative_intensity": 27, "raman_active": true, "kinetic_energy": "N 77%, P 23%", "motion": "stretches P–N"}, {"frequency_cm-1": 1156, "symmetry": "B1 (∥ a)", "relative_intensity": 100, "raman_active": true, "kinetic_energy": "N 80%, P 20%", "motion": "stretches P–N"}, {"frequency_cm-1": 1179, "symmetry": "A2", "relative_intensity": null, "raman_active": true, "kinetic_energy": "N 82%, P 18%", "motion": "stretches P–N"}, {"frequency_cm-1": 1184, "symmetry": "A1 (∥ c)", "relative_intensity": 28, "raman_active": true, "kinetic_energy": "N 80%, P 20%", "motion": "stretches P–N"}, {"frequency_cm-1": 1199, "symmetry": "B1 (∥ a)", "relative_intensity": 0, "raman_active": true, "kinetic_energy": "N 86%", "motion": "stretches P–N"}, {"frequency_cm-1": 1200, "symmetry": "B2 (∥ b)", "relative_intensity": 38, "raman_active": true, "kinetic_energy": "N 86%", "motion": "stretches P–N"}, {"frequency_cm-1": 1217, "symmetry": "A2", "relative_intensity": null, "raman_active": true, "kinetic_energy": "N 93%", "motion": "stretches P–N"}, {"frequency_cm-1": 1236, "symmetry": "A1 (∥ c)", "relative_intensity": 8, "raman_active": true, "kinetic_energy": "N 88%", "motion": "stretches P–N"}, {"frequency_cm-1": 1256, "symmetry": "A2", "relative_intensity": null, "raman_active": true, "kinetic_energy": "N 79%, P 21%", "motion": "stretches P–N"}, {"frequency_cm-1": 1273, "symmetry": "B1 (∥ a)", "relative_intensity": 7, "raman_active": true, "kinetic_energy": "N 83%, P 17%", "motion": "stretches P–N"}, {"frequency_cm-1": 1323, "symmetry": "B2 (∥ b)", "relative_intensity": 18, "raman_active": true, "kinetic_energy": "N 75%, P 25%", "motion": "stretches P–N"}]}, "ground_state": {"method": "r²SCAN", "program": "dft", "energy_above_hull_meV_per_atom": 61, "magnetic_order": "none"}, "notes_on_the_results": {"notes": ["The Born charges, as means over directions and each element's atoms, are 2.23 for In, 4.13 for P and −2.68 for N. A line's dipole needn't follow from the mean Born charges, since their principal values run from −4.38 to −1.50 for N."]}, "run_times": {"this_property": ["r²SCAN DFPT Γ-point phonons, permittivity and Born charges with their ground state (24 atoms, 32 k-points, further k-points of its own for the field's response): 48 s on 16 vCPUs (AMD EPYC)."]}}